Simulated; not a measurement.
{"formula": "BaZnFe6O11", "space_group": "R-3m", "property": "magnetic ground state among collinear orders", "method": {"name": "r²SCAN+U (U = 2.5 eV on Fe)", "program": "dft", "known_error": "On oxides and halides with a U in our tests, it told rightly whether a magnet has a net moment or is an antiferromagnet in 158 of 184, missed measured ordered moments by 0.3 μB on average, and gave an order to 10 of 11 that really have none. Its competing phases and elements may have used any of our builds. Put on one zero, their energies agreed within 0.13 meV per atom in nine of ten, but about one magnetic run in fifty ended in another state."}, "notes": ["The moments are spins alone, and a site's is that within a sphere whose radius is about 0.4 of its atom's shortest bond.", "A label such as Fe3 counts that element's sites, in the structure's order.", "In our tests on oxides, the gap in r²SCAN with a U missed measured ones by 0.5 eV on average, and was about as often too wide as too narrow."], "caution": "Some of these results are doubtful; see the notes after them.", "structure": {"cell": {"a": 5.887, "c": 43.657}, "sites": [["Ba", "6c", 0, 0, 0.2008], ["Zn", "6c", 0, 0, 0.3477], ["Fe", "3a", 0, 0, 0], ["Fe", "3b", 0, 0, 0.5], ["Fe", "6c", 0, 0, 0.124], ["Fe", "6c", 0, 0, 0.4339], ["Fe", "18h", 0.1639, 0.8361, 0.7232], ["O", "6c", 0, 0, 0.0814], ["O", "6c", 0, 0, 0.302], ["O", "18h", 0.153, 0.847, 0.0293], ["O", "18h", 0.158, 0.842, 0.5287], ["O", "18h", 0.1631, 0.8369, 0.2513]], "relaxed_in": "r²SCAN+U (U = 2.5 eV on Fe)", "starting_structure": "a calculated one from the Materials Project"}, "values": {"magnetic_order": "ferrimagnetic", "kind_of_order_is_decided_in_this_method": true, "net_moment_μB_per_formula_unit": 10.0, "magnetisation_T": 0.53, "site_moments_μB": {"Zn": 0.03, "Fe3": -3.67, "Fe5": 3.97, "Fe1": 4.02, "Fe4": -3.84, "Fe2": 3.96, "O3": 0.29, "O1": 0.1, "O2": 0.32, "O4": -0.12, "O5": 0.07}, "list_of_orders": [{"order": "the ground state's order (spins opposed in all of the Fe2–Fe4 pairs at 2.89 Å, none of the Fe1–Fe5 pairs at 3.01 Å, all of the Fe4–Fe5 pairs at 3.54 Å, all of the Fe2–Fe3 pairs at 3.89 Å and all of the Fe1–Fe3 pairs at 5.43 Å)", "energy_meV_per_magnetic_atom": -150}, {"order": "spins opposed in half of the Fe2–Fe4 pairs at 2.89 Å, half of the Fe1–Fe5 pairs at 3.01 Å, all of the Fe4–Fe5 pairs at 3.54 Å, all of the Fe2–Fe3 pairs at 3.89 Å and all of the Fe1–Fe3 pairs at 5.43 Å", "energy_meV_per_magnetic_atom": -148}, {"order": "spins opposed in all of the Fe2–Fe4 pairs at 2.89 Å, all of the Fe1–Fe5 pairs at 3.01 Å, all of the Fe4–Fe5 pairs at 3.54 Å, all of the Fe2–Fe3 pairs at 3.89 Å and none of the Fe1–Fe3 pairs at 5.43 Å", "energy_meV_per_magnetic_atom": -148}, {"order": "parallel spins", "energy_meV_per_magnetic_atom": 0}]}, "measured": ["Measured: saturation magnetisation 0.285 T (Y-phase hexagonal ferrite).", "Measured: saturation magnetisation 0.285 T (Y-type hexagonal ferrite, 293 K).", "Measured: saturation moment per atom 0.484 μB (Y-type hexaferrite).", "Measured: saturation moment per atom 0.484 μB (Y-type, 0 K)."], "ground_state": {"method": "r²SCAN+U", "program": "dft", "energy_above_hull_meV_per_atom": 10}, "notes_on_the_results": {"notes": ["By their coarse meshes of k-points, the list's energies can be several meV off.", "The crystal's relaxation began in space group Cm with 38 atoms in the primitive cell, and ended within 0.03 Å of the higher symmetry of space group R-3m.", "Spins are opposed in all of the Fe2–Fe4 pairs at 2.89 Å and in none of the Fe5–Fe5 pairs at 2.89 Å. The pairs that O bridges at over 140° are Fe–O–Fe at 3.88 Å (161°), all opposed.", "This is the lowest state found from 81 collinear starts. The list's distances and energies, per Fe, are from rougher runs with fewer k-points, on the structure relaxed from parallel spins. With the two compared states relaxed and with the full k-points, this state lies 156 meV per Fe below parallel spins. The list leaves out further states, from −148 up."]}}